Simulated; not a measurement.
{"formula": "Ti2VPd9", "space_group": "P4/mmm", "property": "magnetic ground state among collinear orders", "method": {"name": "r²SCAN", "program": "dft", "known_error": "On metals of V to Ni other than oxides and halides in our tests, it told rightly whether a magnet has a net moment or is an antiferromagnet in 82 of 96, made strong magnets' net moments 14% too large on average, and gave moments to 13 of 22 that have no magnetic order. Its competing phases and elements may have used any of our builds. Put on one zero, their energies agreed within 0.13 meV per atom in nine of ten, but about one magnetic run in fifty ended in another state."}, "notes": ["The moments are spins alone, and a site's is that within a sphere whose radius is about 0.4 of its atom's shortest bond.", "A label such as Pd1 counts that element's sites, in the structure's order.", "Plain r²SCAN's moments in the antiferromagnetic metals that we tested were about right where the measured ones are large, but 1 to 2 μB too high where those are about 2 μB or less. Plain r²SCAN also gives moments, small or large, to many metals that have no magnetic order."], "caution": "Some of these results are doubtful; see the notes after them.", "structure": {"cell": {"a": 3.892, "c": 11.674}, "sites": [["Ti", "2g", 0, 0, 0.3314], ["V", "1a", 0, 0, 0], ["Pd", "1c", 0.5, 0.5, 0], ["Pd", "2e", 0, 0.5, 0.5], ["Pd", "2h", 0.5, 0.5, 0.3341], ["Pd", "4i", 0, 0.5, 0.1684]], "relaxed_in": "r²SCAN", "starting_structure": "a calculated one from the Alexandria database"}, "values": {"magnetic_order": "antiferromagnetic", "kind_of_order_is_decided_in_this_method": false, "net_moment_μB_per_formula_unit": 0.0, "site_moments_μB": {"V": [1.83, -1.83], "Pd1": [0.04, -0.04]}, "list_of_orders": [{"order": "parallel spins", "energy_meV_per_magnetic_atom": 0}, {"order": "the ground state's order (spins opposed in none of the V–V pairs at 3.89 Å and all at 11.67 Å)", "energy_meV_per_magnetic_atom": 0.4}, {"order": "spins opposed in 1/4 of the V–V pairs at 3.89 Å and none at 11.67 Å", "energy_meV_per_magnetic_atom": 18.6}, {"order": "spins opposed in all of the V–V pairs at 3.89 Å and all at 11.67 Å", "energy_meV_per_magnetic_atom": 25}]}, "ground_state": {"method": "r²SCAN", "program": "dft", "energy_above_hull_meV_per_atom": 0}, "notes_on_the_results": {"notes": ["By their coarse meshes of k-points, the list's energies can be several meV off.", "The magnetic order is undecided, since the lowest states are too close to rank with confidence. One of them has a net moment of 1.7 μB per formula unit, and the values are for another. Spins are parallel out to 11.01 Å, and opposed in 1/3 of the V–V pairs at 11.67 Å and in half at 12.31 Å. The spins form alternating (001) layers, 11.7 Å apart.", "This is the lowest state found from eight collinear starts. The list's distances and energies, per V, are from rougher runs with fewer k-points, on the structure relaxed from parallel spins. With the full k-points, and relaxed only where that promised a gain, this state lies 0.3 meV per V below parallel spins. Relaxing this order promised next to no gain, so its structure is the one to which the parallel start relaxed. The list leaves out further states, from +27 up."]}}